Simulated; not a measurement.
{"material": "amorphous Hf₀.₇Ga₀.₃O₁.₁₃N₀.₄₈ on GaN", "family": "amorphous insulators on GaN and silicon carbide", "design": {"channel": "GaN", "host": "Hf", "guest": "Ga", "share": 0.3, "nitrogen": 0.3}, "what": "one periodic stack of amorphous Hf₀.₇Ga₀.₃O₁.₁₃N₀.₄₈ and GaN(0001), with two interfaces", "formula": "Ga133Hf30H18N143O54", "method": "Quenched from the melt with the learned potential PET-MAD, and partly relaxed in r²SCAN with the channel's inner planes held. The barriers use this stack's line-up, HSE06 edges for the channel, and dielectric-dependent PBE0 edges for the vibrating glass. The channel is two mirrored halves, whose backs are capped with hydrogen and face each other across a gap.", "check_against_measurements": {"summary": "Barriers for holes were compared with 18 photoemission values from three groups, mostly of simple oxides on GaN. A change of insulator within one group's values was 0.63 eV off, against 1.03 eV for predicting no change, but among the metal oxides alone it was hardly better than predicting no change. Barriers for electrons failed the same check (1.6 eV off, no better than no change), and oxynitrides, the interface's own dipole and the other properties are unchecked.", "properties": {"barrier for holes": {"bar": "missed, with an error in a change of 0.63 eV, where 0.5 was allowed and predicting no change gives 1.03", "least_change_taken_as_resolved": "0.65 eV"}}, "failed": {"barrier for electrons": "an error in a change of 1.63 eV, against a bar of 0.50 and 1.60 for predicting no change"}}, "known_limit": "Against 12 measured cases on GaN and SiC, ten of this method's conduction edges were within about 0.8 eV, as often high as low. MgO's was about 3 eV too low, and that of an oxide of Al and Ti 1.5 eV too high. So a change in the barrier for electrons between insulators was no better than predicting none.", "caveats": ["By our own rule, a cell is partly crystallised if its cations' strongest Bragg peak is over half a perfect crystal's. Glassy ones have 0.15 to 0.4 of it, and some lie between.", "The hybrid's gaps of these glasses can miss those of real films by about 2 eV either way. Silica's is 9.9 eV against a measured 8.9 (Afanas'ev and Stesmans, 2000), and MgO's barriers on GaN are 2.3 eV for holes and 0.1 for electrons, against a measured 1.2 and 2.8 (Supardan and colleagues, 2019)."], "against_photoemission": "This very pair wasn't compared. In the check's HfO₂ on GaN, the barrier for holes is 0.31 eV above the median of 2 series of measurements (whose values span 1.3 eV). Nitrogen moves the valence edge, and this design may miss by another amount.", "quench_ps": 13.8, "partly_crystallised": false, "strongest_bragg_peak_of_the_cations": 0.292, "barriers_ev": {"electrons": 0.89, "holes": 0.481}, "r2scan_gap_at_one_k_point_ev": 1.997, "largest_force_left_ev_angstrom": 0.117, "structure_from_learned_potential": {"lattice_angstrom": [[9.567, 5.524, 0.0], [-9.567, 5.524, 0.0], [0.0, 0.0, 44.636]], "sites_fractional": [["Ga", 0.9971, 0.5039, 0.6275], ["Ga", 0.1604, 0.8312, 0.6292], ["Ga", 0.9978, 0.0026, 0.6291], ["Ga", 0.1697, 0.3362, 0.6263], ["Ga", 0.3338, 0.6645, 0.6318], ["Ga", 0.3329, 0.1646, 0.6276], ["Ga", 0.4976, 0.4968, 0.6254], ["Ga", 0.6641, 0.835, 0.6281], ["Ga", 0.4945, 0.9947, 0.6268], ["Ga", 0.669, 0.335, 0.6276], ["Ga", 0.832, 0.6689, 0.6322], ["Ga", 0.8295, 0.1672, 0.6313], ["N", 0.1698, 0.67, 0.6148], ["N", 0.3274, 0.9971, 0.6136], ["N", 0.1666, 0.1655, 0.6143], ["N", 0.3344, 0.5013, 0.6131], ["N", 0.4962, 0.8274, 0.6136], ["N", 0.4993, 0.3306, 0.6137], ["N", 0.6663, 0.6672, 0.6154], ["N", 0.8316, 0.0018, 0.6147], ["N", 0.665, 0.1663, 0.6145], ["N", 0.8297, 0.5045, 0.6138], ["N", 0.9948, 0.8334, 0.6154], ["N", 0.9978, 0.3329, 0.6149], ["Ga", 0.1682, 0.6677, 0.571], ["Ga", 0.3322, 0.9992, 0.5702], ["Ga", 0.1665, 0.166, 0.5703], ["Ga", 0.3334, 0.5013, 0.5698], ["Ga", 0.4989, 0.8314, 0.5704], ["Ga", 0.5001, 0.3324, 0.5699], ["Ga", 0.668, 0.6675, 0.5708], ["Ga", 0.8331, 0.0006, 0.5708], ["Ga", 0.6671, 0.1667, 0.5706], ["Ga", 0.833, 0.5014, 0.5704], ["Ga", 0.9989, 0.8328, 0.5711], ["Ga", 0.9989, 0.3328, 0.5708], ["N", 0.0, 0.5, 0.5561], ["N", 0.1667, 0.8333, 0.5561], ["N", 0.0, 0.0, 0.5561], ["N", 0.1667, 0.3333, 0.5561], ["N", 0.3333, 0.6667, 0.5561], ["N", 0.3333, 0.1667, 0.5561], ["N", 0.5, 0.5, 0.5561], ["N", 0.6667, 0.8333, 0.5561], ["N", 0.5, 0.0, 0.5561], ["N", 0.6667, 0.3333, 0.5561], ["N", 0.8333, 0.6667, 0.5561], ["N", 0.8333, 0.1667, 0.5561], ["Ga", 0.0, 0.5, 0.5122], ["Ga", 0.1667, 0.8333, 0.5122], ["Ga", 0.0, 0.0, 0.5122], ["Ga", 0.1667, 0.3333, 0.5122], ["Ga", 0.3333, 0.6667, 0.5122], ["Ga", 0.3333, 0.1667, 0.5122], ["Ga", 0.5, 0.5, 0.5122], ["Ga", 0.6667, 0.8333, 0.5122], ["Ga", 0.5, 0.0, 0.5122], ["Ga", 0.6667, 0.3333, 0.5122], ["Ga", 0.8333, 0.6667, 0.5122], ["Ga", 0.8333, 0.1667, 0.5122], ["N", 0.1667, 0.6667, 0.4979], ["N", 0.3333, 1.0, 0.4979], ["N", 0.1667, 0.1667, 0.4979], ["N", 0.3333, 0.5, 0.4979], ["N", 0.5, 0.8333, 0.4979], ["N", 0.5, 0.3333, 0.4979], ["N", 0.6667, 0.6667, 0.4979], ["N", 0.8333, 1.0, 0.4979], ["N", 0.6667, 0.1667, 0.4979], ["N", 0.8333, 0.5, 0.4979], ["N", 0.0, 0.8333, 0.4979], ["N", 1.0, 0.3333, 0.4979], ["Ga", 0.1667, 0.6667, 0.454], ["Ga", 0.3333, 1.0, 0.454], ["Ga", 0.1667, 0.1667, 0.454], ["Ga", 0.3333, 0.5, 0.454], ["Ga", 0.5, 0.8333, 0.454], ["Ga", 0.5, 0.3333, 0.454], ["Ga", 0.6667, 0.6667, 0.454], ["Ga", 0.8333, 1.0, 0.454], ["Ga", 0.6667, 0.1667, 0.454], ["Ga", 0.8333, 0.5, 0.454], ["Ga", 0.0, 0.8333, 0.454], ["Ga", 1.0, 0.3333, 0.454], ["N", 0.0, 0.5, 0.4397], ["N", 0.1667, 0.8333, 0.4397], ["N", 0.0, 0.0, 0.4397], ["N", 0.1667, 0.3333, 0.4397], ["N", 0.3333, 0.6667, 0.4397], ["N", 0.3333, 0.1667, 0.4397], ["N", 0.5, 0.5, 0.4397], ["N", 0.6667, 0.8333, 0.4397], ["N", 0.5, 0.0, 0.4397], ["N", 0.6667, 0.3333, 0.4397], ["N", 0.8333, 0.6667, 0.4397], ["N", 0.8333, 0.1667, 0.4397], ["Ga", 0.0, 0.5, 0.3958], ["Ga", 0.1667, 0.8333, 0.3958], ["Ga", 0.0, 0.0, 0.3958], ["Ga", 0.1667, 0.3333, 0.3958], ["Ga", 0.3333, 0.6667, 0.3958], ["Ga", 0.3333, 0.1667, 0.3958], ["Ga", 0.5, 0.5, 0.3958], ["Ga", 0.6667, 0.8333, 0.3958], ["Ga", 0.5, 0.0, 0.3958], ["Ga", 0.6667, 0.3333, 0.3958], ["Ga", 0.8333, 0.6667, 0.3958], ["Ga", 0.8333, 0.1667, 0.3958], ["N", 0.1667, 0.6667, 0.3815], ["N", 0.3333, 1.0, 0.3815], ["N", 0.1667, 0.1667, 0.3815], ["N", 0.3333, 0.5, 0.3815], ["N", 0.5, 0.8333, 0.3815], ["N", 0.5, 0.3333, 0.3815], ["N", 0.6667, 0.6667, 0.3815], ["N", 0.8333, 1.0, 0.3815], ["N", 0.6667, 0.1667, 0.3815], ["N", 0.8333, 0.5, 0.3815], ["N", 0.0, 0.8333, 0.3815], ["N", 1.0, 0.3333, 0.3815], ["H", 0.3333, 1.0, 0.3587], ["H", 0.1667, 0.1667, 0.3587], ["H", 0.3333, 0.5, 0.3587], ["H", 0.5, 0.8333, 0.3587], ["H", 0.6667, 0.6667, 0.3587], ["H", 0.6667, 0.1667, 0.3587], ["H", 0.8333, 0.5, 0.3587], ["H", 0.0, 0.8333, 0.3587], ["H", 1.0, 0.3333, 0.3587], ["Ga", 0.9986, 0.496, 0.9996], ["Ga", 0.1629, 0.8284, 0.9979], ["Ga", 0.9942, 0.9917, 0.0], ["Ga", 0.1641, 0.3288, 0.0015], ["Ga", 0.3311, 0.662, 0.0008], ["Ga", 0.327, 0.1591, 0.0014], ["Ga", 0.4972, 0.4939, 0.0022], ["Ga", 0.6659, 0.8314, 0.0003], ["Ga", 0.4995, 0.998, 0.0002], ["Ga", 0.6642, 0.323, 0.0003], ["Ga", 0.834, 0.6601, 0.9999], ["Ga", 0.8315, 0.16, 0.9994], ["N", 0.1648, 0.6634, 0.0136], ["N", 0.3288, 0.9929, 0.0139], ["N", 0.1625, 0.1618, 0.015], ["N", 0.331, 0.4962, 0.0149], ["N", 0.4964, 0.8293, 0.0145], ["N", 0.4975, 0.3259, 0.0139], ["N", 0.6667, 0.6615, 0.0146], ["N", 0.8315, 0.9958, 0.015], ["N", 0.666, 0.1608, 0.0152], ["N", 0.8303, 0.4924, 0.0141], ["N", 0.9984, 0.8263, 0.0145], ["N", 0.9979, 0.33, 0.0138], ["Ga", 0.1664, 0.6668, 0.0578], ["Ga", 0.3325, 0.9983, 0.058], ["Ga", 0.1659, 0.1657, 0.0585], ["Ga", 0.333, 0.4999, 0.0587], ["Ga", 0.5, 0.8331, 0.0582], ["Ga", 0.5001, 0.3322, 0.0583], ["Ga", 0.6676, 0.6668, 0.0582], ["Ga", 0.8333, 0.9997, 0.0582], ["Ga", 0.6669, 0.1659, 0.0584], ["Ga", 0.833, 0.4993, 0.058], ["Ga", 0.0002, 0.8325, 0.058], ["Ga", 0.9992, 0.3329, 0.058], ["N", 0.0, 0.5, 0.0725], ["N", 0.1667, 0.8333, 0.0725], ["N", 0.0, 0.0, 0.0725], ["N", 0.1667, 0.3333, 0.0725], ["N", 0.3333, 0.6667, 0.0725], ["N", 0.3333, 0.1667, 0.0725], ["N", 0.5, 0.5, 0.0725], ["N", 0.6667, 0.8333, 0.0725], ["N", 0.5, 0.0, 0.0725], ["N", 0.6667, 0.3333, 0.0725], ["N", 0.8333, 0.6667, 0.0725], ["N", 0.8333, 0.1667, 0.0725], ["Ga", 0.0, 0.5, 0.1164], ["Ga", 0.1667, 0.8333, 0.1164], ["Ga", 0.0, 0.0, 0.1164], ["Ga", 0.1667, 0.3333, 0.1164], ["Ga", 0.3333, 0.6667, 0.1164], ["Ga", 0.3333, 0.1667, 0.1164], ["Ga", 0.5, 0.5, 0.1164], ["Ga", 0.6667, 0.8333, 0.1164], ["Ga", 0.5, 0.0, 0.1164], ["Ga", 0.6667, 0.3333, 0.1164], ["Ga", 0.8333, 0.6667, 0.1164], ["Ga", 0.8333, 0.1667, 0.1164], ["N", 0.1667, 0.6667, 0.1307], ["N", 0.3333, 1.0, 0.1307], ["N", 0.1667, 0.1667, 0.1307], ["N", 0.3333, 0.5, 0.1307], ["N", 0.5, 0.8333, 0.1307], ["N", 0.5, 0.3333, 0.1307], ["N", 0.6667, 0.6667, 0.1307], ["N", 0.8333, 1.0, 0.1307], ["N", 0.6667, 0.1667, 0.1307], ["N", 0.8333, 0.5, 0.1307], ["N", 0.0, 0.8333, 0.1307], ["N", 1.0, 0.3333, 0.1307], ["Ga", 0.1667, 0.6667, 0.1746], ["Ga", 0.3333, 1.0, 0.1746], ["Ga", 0.1667, 0.1667, 0.1746], ["Ga", 0.3333, 0.5, 0.1746], ["Ga", 0.5, 0.8333, 0.1746], ["Ga", 0.5, 0.3333, 0.1746], ["Ga", 0.6667, 0.6667, 0.1746], ["Ga", 0.8333, 1.0, 0.1746], ["Ga", 0.6667, 0.1667, 0.1746], ["Ga", 0.8333, 0.5, 0.1746], ["Ga", 0.0, 0.8333, 0.1746], ["Ga", 1.0, 0.3333, 0.1746], ["N", 0.0, 0.5, 0.1889], ["N", 0.1667, 0.8333, 0.1889], ["N", 0.0, 0.0, 0.1889], ["N", 0.1667, 0.3333, 0.1889], ["N", 0.3333, 0.6667, 0.1889], ["N", 0.3333, 0.1667, 0.1889], ["N", 0.5, 0.5, 0.1889], ["N", 0.6667, 0.8333, 0.1889], ["N", 0.5, 0.0, 0.1889], ["N", 0.6667, 0.3333, 0.1889], ["N", 0.8333, 0.6667, 0.1889], ["N", 0.8333, 0.1667, 0.1889], ["Ga", 0.0, 0.5, 0.2327], ["Ga", 0.1667, 0.8333, 0.2327], ["Ga", 0.0, 0.0, 0.2327], ["Ga", 0.1667, 0.3333, 0.2327], ["Ga", 0.3333, 0.6667, 0.2327], ["Ga", 0.3333, 0.1667, 0.2327], ["Ga", 0.5, 0.5, 0.2327], ["Ga", 0.6667, 0.8333, 0.2327], ["Ga", 0.5, 0.0, 0.2327], ["Ga", 0.6667, 0.3333, 0.2327], ["Ga", 0.8333, 0.6667, 0.2327], ["Ga", 0.8333, 0.1667, 0.2327], ["N", 0.1667, 0.6667, 0.2471], ["N", 0.3333, 1.0, 0.2471], ["N", 0.1667, 0.1667, 0.2471], ["N", 0.3333, 0.5, 0.2471], ["N", 0.5, 0.8333, 0.2471], ["N", 0.5, 0.3333, 0.2471], ["N", 0.6667, 0.6667, 0.2471], ["N", 0.8333, 1.0, 0.2471], ["N", 0.6667, 0.1667, 0.2471], ["N", 0.8333, 0.5, 0.2471], ["N", 0.0, 0.8333, 0.2471], ["N", 1.0, 0.3333, 0.2471], ["H", 0.3333, 1.0, 0.2699], ["H", 0.1667, 0.1667, 0.2699], ["H", 0.3333, 0.5, 0.2699], ["H", 0.5, 0.8333, 0.2699], ["H", 0.6667, 0.6667, 0.2699], ["H", 0.6667, 0.1667, 0.2699], ["H", 0.8333, 0.5, 0.2699], ["H", 0.0, 0.8333, 0.2699], ["H", 1.0, 0.3333, 0.2699], ["Hf", 0.0014, 0.4739, 0.8226], ["Hf", 0.9904, 0.0289, 0.8724], ["O", 0.0567, 0.3465, 0.8486], ["N", 0.1444, 0.6359, 0.7715], ["O", 0.4966, 0.4828, 0.6687], ["N", 0.1934, 0.5048, 0.903], ["O", 0.3121, 0.145, 0.9592], ["N", 0.3184, 0.625, 0.6739], ["O", 0.1848, 0.3329, 0.9595], ["O", 0.3127, 0.3457, 0.726], ["N", 0.6281, 0.9698, 0.904], ["Hf", 0.4981, 0.8352, 0.9368], ["O", 0.5424, 0.3415, 0.7268], ["Hf", 0.8616, 0.6053, 0.7633], ["N", 0.8388, 0.4486, 0.7296], ["N", 0.644, 0.8092, 0.9587], ["Hf", 0.1443, 0.1513, 0.9356], ["O", 0.0005, 0.0237, 0.6714], ["O", 0.484, 0.619, 0.7805], ["O", 0.8517, 0.8436, 0.8996], ["O", 0.0274, 0.8912, 0.8464], ["N", 0.0057, 0.9834, 0.9588], ["Ga", 0.6708, 0.2825, 0.7378], ["O", 0.1682, 0.1601, 0.8465], ["O", 0.4298, 0.2004, 0.8373], ["Hf", 0.9956, 0.4203, 0.7524], ["O", 0.4366, 0.4699, 0.8656], ["Ga", 0.8165, 0.4725, 0.9414], ["Hf", 0.6448, 0.9314, 0.8239], ["N", 0.2727, 0.9059, 0.8511], ["Hf", 0.4675, 0.9919, 0.7592], ["Hf", 0.9904, 0.8785, 0.7016], ["Hf", 0.5395, 0.5241, 0.825], ["O", 0.7351, 0.9134, 0.7855], ["O", 0.8652, 0.4442, 0.7882], ["Hf", 0.2417, 0.0337, 0.8245], ["O", 0.2036, 0.6264, 0.8361], ["O", 0.95, 0.6214, 0.8422], ["Ga", 0.414, 0.0878, 0.9384], ["Hf", 0.1515, 0.651, 0.9278], ["N", 0.4725, 0.9643, 0.6677], ["N", 0.5077, 0.009, 0.9576], ["O", 0.3164, 0.8692, 0.7295], ["O", 0.6001, 0.4279, 0.7932], ["O", 0.1482, 0.8095, 0.955], ["O", 0.8336, 0.8843, 0.7303], ["Ga", 0.6653, 0.6608, 0.9501], ["O", 0.6051, 0.1892, 0.7754], ["O", 0.3296, 0.3177, 0.7842], ["O", 0.1877, 0.0168, 0.719], ["O", 0.4578, 0.8524, 0.7899], ["Hf", 0.6319, 0.7678, 0.7504], ["N", 0.4953, 0.7918, 0.8528], ["Ga", 0.6482, 0.67, 0.6872], ["O", 0.0899, 0.396, 0.7913], ["Hf", 0.3088, 0.6519, 0.7965], ["Hf", 0.8208, 0.4834, 0.8773], ["O", 0.5546, 0.1123, 0.7185], ["N", 0.8223, 0.1518, 0.6745], ["O", 0.7005, 0.6225, 0.7544], ["Hf", 0.9006, 0.0562, 0.7615], ["O", 0.3661, 0.1687, 0.6702], ["O", 0.6392, 0.4269, 0.8502], ["O", 0.4879, 0.6596, 0.9072], ["Hf", 0.7065, 0.16, 0.9291], ["O", 0.3349, 0.3157, 0.9128], ["Hf", 0.0162, 0.2117, 0.6909], ["N", 0.4875, 0.1417, 0.9003], ["O", 0.6741, 0.3621, 0.6698], ["N", 0.8226, 0.6801, 0.6779], ["N", 0.2815, 0.0037, 0.7782], ["N", 0.5154, 0.6128, 0.7192], ["O", 0.1248, 0.0039, 0.9048], ["O", 0.0066, 0.7496, 0.7341], ["O", 0.589, 0.0749, 0.8351], ["O", 0.0455, 0.133, 0.728], ["Hf", 0.3296, 0.9833, 0.6921], ["O", 0.866, 0.2109, 0.7537], ["Ga", 0.0188, 0.3431, 0.8914], ["Hf", 0.338, 0.5927, 0.8662], ["O", 0.8127, 0.348, 0.8427], ["Ga", 0.8371, 0.5116, 0.6893], ["Ga", 0.872, 0.7492, 0.8268], ["O", 0.3174, 0.6487, 0.9573], ["Hf", 0.3347, 0.4818, 0.9326], ["N", 0.0706, 0.1125, 0.7868], ["Ga", 0.1417, 0.5586, 0.6857], ["Hf", 0.4865, 0.4561, 0.7539], ["Hf", 0.6357, 0.9943, 0.6915], ["Ga", 0.3509, 0.4916, 0.6941], ["O", 0.996, 0.5139, 0.9577], ["N", 0.8229, 0.6441, 0.9555], ["N", 0.8521, 0.3495, 0.9048], ["Hf", 0.4835, 0.3209, 0.8843], ["O", 0.6672, 0.4573, 0.9061], ["O", 0.9546, 0.7638, 0.7913], ["N", 0.6955, 0.7072, 0.8381], ["O", 0.8288, 0.1564, 0.9586], ["O", 0.3313, 0.8042, 0.9059], ["Hf", 0.1675, 0.2899, 0.8147], ["Ga", 0.5073, 0.3295, 0.6858], ["Hf", 0.9894, 0.8308, 0.9313], ["O", 0.1867, 0.3303, 0.6678], ["O", 0.1471, 0.861, 0.6712], ["Hf", 0.2164, 0.1547, 0.7529], ["O", 0.3312, 0.5024, 0.8231], ["N", 0.9862, 0.5296, 0.6681], ["Hf", 0.4565, 0.9649, 0.8737], ["N", 0.0072, 0.6701, 0.9004], ["O", 0.5958, 0.9184, 0.7348], ["O", 0.6779, 0.3088, 0.9583], ["O", 0.6542, 0.8296, 0.6707], ["O", 0.0241, 0.1827, 0.9031], ["Ga", 0.1672, 0.8158, 0.7596], ["Hf", 0.6292, 0.2771, 0.8182], ["Hf", 0.6729, 0.8231, 0.8816], ["O", 0.0906, 0.4121, 0.7148], ["O", 0.4969, 0.5039, 0.96], ["N", 0.8054, 0.9885, 0.8534], ["Ga", 0.0995, 0.7744, 0.8652]]}, "structure_after_r2scan": {"lattice_angstrom": [[9.567, 5.524, 0.0], [-9.567, 5.524, 0.0], [0.0, 0.0, 44.636]], "sites_fractional": [["Ga", 0.9961, 0.5057, 0.6277], ["Ga", 0.1598, 0.8323, 0.6294], ["Ga", 0.9978, 0.0038, 0.6293], ["Ga", 0.1695, 0.3375, 0.6263], ["Ga", 0.3328, 0.666, 0.6314], ["Ga", 0.3328, 0.1659, 0.6278], ["Ga", 0.4973, 0.4986, 0.6257], ["Ga", 0.664, 0.8366, 0.628], ["Ga", 0.4942, 0.9958, 0.627], ["Ga", 0.6687, 0.3365, 0.6279], ["Ga", 0.8316, 0.6701, 0.6325], ["Ga", 0.8296, 0.1686, 0.6314], ["N", 0.1692, 0.6716, 0.6146], ["N", 0.327, 0.9983, 0.6138], ["N", 0.1665, 0.1667, 0.6142], ["N", 0.3343, 0.5024, 0.6131], ["N", 0.4965, 0.8292, 0.6134], ["N", 0.4991, 0.3323, 0.6138], ["N", 0.6661, 0.6685, 0.6153], ["N", 0.8319, 0.0032, 0.6147], ["N", 0.6649, 0.168, 0.6146], ["N", 0.829, 0.5056, 0.6138], ["N", 0.9944, 0.8345, 0.6155], ["N", 0.9979, 0.335, 0.615], ["Ga", 0.1682, 0.668, 0.571], ["Ga", 0.3321, 0.9992, 0.5703], ["Ga", 0.1665, 0.166, 0.5704], ["Ga", 0.3334, 0.5013, 0.5699], ["Ga", 0.499, 0.8317, 0.5704], ["Ga", 0.5001, 0.3328, 0.57], ["Ga", 0.668, 0.6677, 0.5709], ["Ga", 0.8333, 0.0009, 0.5709], ["Ga", 0.6672, 0.1669, 0.5708], ["Ga", 0.8328, 0.5015, 0.5705], ["Ga", 0.9989, 0.833, 0.5713], ["Ga", 0.9988, 0.3331, 0.5709], ["N", 0.0, 0.5, 0.5561], ["N", 0.1667, 0.8333, 0.5561], ["N", 0.0, 0.0, 0.5561], ["N", 0.1667, 0.3333, 0.5561], ["N", 0.3333, 0.6667, 0.5561], ["N", 0.3333, 0.1667, 0.5561], ["N", 0.5, 0.5, 0.5561], ["N", 0.6667, 0.8333, 0.5561], ["N", 0.5, 0.0, 0.5561], ["N", 0.6667, 0.3333, 0.5561], ["N", 0.8333, 0.6667, 0.5561], ["N", 0.8333, 0.1667, 0.5561], ["Ga", 0.0, 0.5, 0.5122], ["Ga", 0.1667, 0.8333, 0.5122], ["Ga", 0.0, 0.0, 0.5122], ["Ga", 0.1667, 0.3333, 0.5122], ["Ga", 0.3333, 0.6667, 0.5122], ["Ga", 0.3333, 0.1667, 0.5122], ["Ga", 0.5, 0.5, 0.5122], ["Ga", 0.6667, 0.8333, 0.5122], ["Ga", 0.5, 0.0, 0.5122], ["Ga", 0.6667, 0.3333, 0.5122], ["Ga", 0.8333, 0.6667, 0.5122], ["Ga", 0.8333, 0.1667, 0.5122], ["N", 0.1667, 0.6667, 0.4979], ["N", 0.3333, 1.0, 0.4979], ["N", 0.1667, 0.1667, 0.4979], ["N", 0.3333, 0.5, 0.4979], ["N", 0.5, 0.8333, 0.4979], ["N", 0.5, 0.3333, 0.4979], ["N", 0.6667, 0.6667, 0.4979], ["N", 0.8333, 1.0, 0.4979], ["N", 0.6667, 0.1667, 0.4979], ["N", 0.8333, 0.5, 0.4979], ["N", 0.0, 0.8333, 0.4979], ["N", 1.0, 0.3333, 0.4979], ["Ga", 0.1667, 0.6667, 0.454], ["Ga", 0.3333, 1.0, 0.454], ["Ga", 0.1667, 0.1667, 0.454], ["Ga", 0.3333, 0.5, 0.454], ["Ga", 0.5, 0.8333, 0.454], ["Ga", 0.5, 0.3333, 0.454], ["Ga", 0.6667, 0.6667, 0.454], ["Ga", 0.8333, 1.0, 0.454], ["Ga", 0.6667, 0.1667, 0.454], ["Ga", 0.8333, 0.5, 0.454], ["Ga", 0.0, 0.8333, 0.454], ["Ga", 1.0, 0.3333, 0.454], ["N", 0.0, 0.5, 0.4397], ["N", 0.1667, 0.8333, 0.4397], ["N", 0.0, 0.0, 0.4397], ["N", 0.1667, 0.3333, 0.4397], ["N", 0.3333, 0.6667, 0.4397], ["N", 0.3333, 0.1667, 0.4397], ["N", 0.5, 0.5, 0.4397], ["N", 0.6667, 0.8333, 0.4397], ["N", 0.5, 0.0, 0.4397], ["N", 0.6667, 0.3333, 0.4397], ["N", 0.8333, 0.6667, 0.4397], ["N", 0.8333, 0.1667, 0.4397], ["Ga", 0.0, 0.5, 0.3958], ["Ga", 0.1667, 0.8333, 0.3958], ["Ga", 0.0, 0.0, 0.3958], ["Ga", 0.1667, 0.3333, 0.3958], ["Ga", 0.3333, 0.6667, 0.3958], ["Ga", 0.3333, 0.1667, 0.3958], ["Ga", 0.5, 0.5, 0.3958], ["Ga", 0.6667, 0.8333, 0.3958], ["Ga", 0.5, 0.0, 0.3958], ["Ga", 0.6667, 0.3333, 0.3958], ["Ga", 0.8333, 0.6667, 0.3958], ["Ga", 0.8333, 0.1667, 0.3958], ["N", 0.1667, 0.6667, 0.3815], ["N", 0.3333, 1.0, 0.3815], ["N", 0.1667, 0.1667, 0.3815], ["N", 0.3333, 0.5, 0.3815], ["N", 0.5, 0.8333, 0.3815], ["N", 0.5, 0.3333, 0.3815], ["N", 0.6667, 0.6667, 0.3815], ["N", 0.8333, 1.0, 0.3815], ["N", 0.6667, 0.1667, 0.3815], ["N", 0.8333, 0.5, 0.3815], ["N", 0.0, 0.8333, 0.3815], ["N", 1.0, 0.3333, 0.3815], ["H", 0.3333, 1.0, 0.3587], ["H", 0.1667, 0.1667, 0.3587], ["H", 0.3333, 0.5, 0.3587], ["H", 0.5, 0.8333, 0.3587], ["H", 0.6667, 0.6667, 0.3587], ["H", 0.6667, 0.1667, 0.3587], ["H", 0.8333, 0.5, 0.3587], ["H", 0.0, 0.8333, 0.3587], ["H", 1.0, 0.3333, 0.3587], ["Ga", 0.0041, 0.5013, 0.9995], ["Ga", 0.1671, 0.833, 0.9978], ["Ga", 0.9992, 0.9973, 0.9995], ["Ga", 0.1688, 0.334, 0.0012], ["Ga", 0.3355, 0.6674, 0.0005], ["Ga", 0.3315, 0.1642, 0.001], ["Ga", 0.5019, 0.4989, 0.0019], ["Ga", 0.6704, 0.8349, 0.9995], ["Ga", 0.5037, 0.0039, 0.9998], ["Ga", 0.6694, 0.3288, 1.0], ["Ga", 0.8383, 0.6649, 0.9994], ["Ga", 0.8351, 0.1646, 0.9992], ["N", 0.1695, 0.6684, 0.0137], ["N", 0.3326, 0.9978, 0.0138], ["N", 0.1673, 0.1671, 0.0148], ["N", 0.3357, 0.5014, 0.0147], ["N", 0.5012, 0.8345, 0.0141], ["N", 0.502, 0.3307, 0.0138], ["N", 0.6711, 0.6657, 0.0145], ["N", 0.8353, 0.0, 0.0147], ["N", 0.6701, 0.1661, 0.0152], ["N", 0.8354, 0.4975, 0.014], ["N", 0.0024, 0.8309, 0.0142], ["N", 0.0021, 0.3343, 0.0136], ["Ga", 0.1669, 0.6674, 0.0577], ["Ga", 0.3328, 0.9988, 0.0578], ["Ga", 0.1663, 0.1663, 0.0583], ["Ga", 0.3334, 0.5004, 0.0585], ["Ga", 0.5005, 0.8338, 0.0579], ["Ga", 0.5006, 0.3327, 0.0581], ["Ga", 0.6681, 0.6674, 0.0581], ["Ga", 0.8336, 0.0001, 0.0579], ["Ga", 0.6673, 0.1664, 0.0583], ["Ga", 0.8335, 0.4999, 0.0578], ["Ga", 0.0005, 0.833, 0.0578], ["Ga", 0.9997, 0.3333, 0.0578], ["N", 0.0, 0.5, 0.0725], ["N", 0.1667, 0.8333, 0.0725], ["N", 0.0, 0.0, 0.0725], ["N", 0.1667, 0.3333, 0.0725], ["N", 0.3333, 0.6667, 0.0725], ["N", 0.3333, 0.1667, 0.0725], ["N", 0.5, 0.5, 0.0725], ["N", 0.6667, 0.8333, 0.0725], ["N", 0.5, 0.0, 0.0725], ["N", 0.6667, 0.3333, 0.0725], ["N", 0.8333, 0.6667, 0.0725], ["N", 0.8333, 0.1667, 0.0725], ["Ga", 0.0, 0.5, 0.1164], ["Ga", 0.1667, 0.8333, 0.1164], ["Ga", 0.0, 0.0, 0.1164], ["Ga", 0.1667, 0.3333, 0.1164], ["Ga", 0.3333, 0.6667, 0.1164], ["Ga", 0.3333, 0.1667, 0.1164], ["Ga", 0.5, 0.5, 0.1164], ["Ga", 0.6667, 0.8333, 0.1164], ["Ga", 0.5, 0.0, 0.1164], ["Ga", 0.6667, 0.3333, 0.1164], ["Ga", 0.8333, 0.6667, 0.1164], ["Ga", 0.8333, 0.1667, 0.1164], ["N", 0.1667, 0.6667, 0.1307], ["N", 0.3333, 1.0, 0.1307], ["N", 0.1667, 0.1667, 0.1307], ["N", 0.3333, 0.5, 0.1307], ["N", 0.5, 0.8333, 0.1307], ["N", 0.5, 0.3333, 0.1307], ["N", 0.6667, 0.6667, 0.1307], ["N", 0.8333, 1.0, 0.1307], ["N", 0.6667, 0.1667, 0.1307], ["N", 0.8333, 0.5, 0.1307], ["N", 0.0, 0.8333, 0.1307], ["N", 1.0, 0.3333, 0.1307], ["Ga", 0.1667, 0.6667, 0.1746], ["Ga", 0.3333, 1.0, 0.1746], ["Ga", 0.1667, 0.1667, 0.1746], ["Ga", 0.3333, 0.5, 0.1746], ["Ga", 0.5, 0.8333, 0.1746], ["Ga", 0.5, 0.3333, 0.1746], ["Ga", 0.6667, 0.6667, 0.1746], ["Ga", 0.8333, 1.0, 0.1746], ["Ga", 0.6667, 0.1667, 0.1746], ["Ga", 0.8333, 0.5, 0.1746], ["Ga", 0.0, 0.8333, 0.1746], ["Ga", 1.0, 0.3333, 0.1746], ["N", 0.0, 0.5, 0.1889], ["N", 0.1667, 0.8333, 0.1889], ["N", 0.0, 0.0, 0.1889], ["N", 0.1667, 0.3333, 0.1889], ["N", 0.3333, 0.6667, 0.1889], ["N", 0.3333, 0.1667, 0.1889], ["N", 0.5, 0.5, 0.1889], ["N", 0.6667, 0.8333, 0.1889], ["N", 0.5, 0.0, 0.1889], ["N", 0.6667, 0.3333, 0.1889], ["N", 0.8333, 0.6667, 0.1889], ["N", 0.8333, 0.1667, 0.1889], ["Ga", 0.0, 0.5, 0.2327], ["Ga", 0.1667, 0.8333, 0.2327], ["Ga", 0.0, 0.0, 0.2327], ["Ga", 0.1667, 0.3333, 0.2327], ["Ga", 0.3333, 0.6667, 0.2327], ["Ga", 0.3333, 0.1667, 0.2327], ["Ga", 0.5, 0.5, 0.2327], ["Ga", 0.6667, 0.8333, 0.2327], ["Ga", 0.5, 0.0, 0.2327], ["Ga", 0.6667, 0.3333, 0.2327], ["Ga", 0.8333, 0.6667, 0.2327], ["Ga", 0.8333, 0.1667, 0.2327], ["N", 0.1667, 0.6667, 0.2471], ["N", 0.3333, 1.0, 0.2471], ["N", 0.1667, 0.1667, 0.2471], ["N", 0.3333, 0.5, 0.2471], ["N", 0.5, 0.8333, 0.2471], ["N", 0.5, 0.3333, 0.2471], ["N", 0.6667, 0.6667, 0.2471], ["N", 0.8333, 1.0, 0.2471], ["N", 0.6667, 0.1667, 0.2471], ["N", 0.8333, 0.5, 0.2471], ["N", 0.0, 0.8333, 0.2471], ["N", 1.0, 0.3333, 0.2471], ["H", 0.3333, 1.0, 0.2699], ["H", 0.1667, 0.1667, 0.2699], ["H", 0.3333, 0.5, 0.2699], ["H", 0.5, 0.8333, 0.2699], ["H", 0.6667, 0.6667, 0.2699], ["H", 0.6667, 0.1667, 0.2699], ["H", 0.8333, 0.5, 0.2699], ["H", 0.0, 0.8333, 0.2699], ["H", 1.0, 0.3333, 0.2699], ["Hf", 0.0113, 0.4852, 0.8228], ["Hf", 0.0023, 0.0427, 0.8718], ["O", 0.067, 0.3592, 0.8487], ["N", 0.144, 0.6429, 0.773], ["O", 0.4963, 0.4866, 0.6689], ["N", 0.203, 0.5168, 0.9028], ["O", 0.3193, 0.1549, 0.959], ["N", 0.3151, 0.6264, 0.6731], ["O", 0.1936, 0.3427, 0.9594], ["O", 0.3147, 0.3561, 0.726], ["N", 0.6367, 0.9821, 0.904], ["Hf", 0.5089, 0.8465, 0.9367], ["O", 0.5393, 0.3444, 0.7266], ["Hf", 0.8473, 0.5992, 0.7654], ["N", 0.8377, 0.4526, 0.7302], ["N", 0.6511, 0.8123, 0.958], ["Hf", 0.1522, 0.1621, 0.9352], ["O", 0.001, 0.0255, 0.6715], ["O", 0.4958, 0.6297, 0.7808], ["O", 0.8613, 0.8543, 0.8991], ["O", 0.0381, 0.905, 0.8455], ["N", 0.0132, 0.9936, 0.9583], ["Ga", 0.6687, 0.2863, 0.7375], ["O", 0.1799, 0.1751, 0.8465], ["O", 0.4433, 0.2153, 0.8357], ["Hf", 0.9974, 0.4262, 0.7526], ["O", 0.4468, 0.4819, 0.865], ["Ga", 0.8305, 0.482, 0.9414], ["Hf", 0.6536, 0.9445, 0.8236], ["N", 0.2856, 0.9218, 0.8503], ["Hf", 0.4664, 0.9975, 0.7592], ["Hf", 0.9904, 0.8788, 0.7022], ["Hf", 0.5509, 0.5374, 0.824], ["O", 0.7425, 0.9204, 0.7856], ["O", 0.8633, 0.44, 0.7896], ["Hf", 0.2546, 0.0507, 0.8238], ["O", 0.2127, 0.6386, 0.8365], ["O", 0.9596, 0.6338, 0.8417], ["Ga", 0.4199, 0.0968, 0.9378], ["Hf", 0.1627, 0.6645, 0.9274], ["N", 0.4733, 0.9663, 0.6678], ["N", 0.5136, 0.0182, 0.9573], ["O", 0.314, 0.8717, 0.7299], ["O", 0.6299, 0.4576, 0.7912], ["O", 0.1565, 0.82, 0.9552], ["O", 0.8383, 0.8962, 0.7299], ["Ga", 0.6712, 0.6628, 0.9483], ["O", 0.6036, 0.196, 0.7753], ["O", 0.3431, 0.3291, 0.7843], ["O", 0.1881, 0.0204, 0.7192], ["O", 0.463, 0.8618, 0.79], ["Hf", 0.6385, 0.7792, 0.7502], ["N", 0.5058, 0.8065, 0.8527], ["Ga", 0.6473, 0.6736, 0.6875], ["O", 0.1007, 0.4091, 0.7914], ["Hf", 0.3143, 0.6618, 0.7965], ["Hf", 0.8293, 0.4988, 0.8772], ["O", 0.5519, 0.1158, 0.7184], ["N", 0.8239, 0.1541, 0.6745], ["O", 0.7038, 0.6315, 0.7494], ["Hf", 0.9098, 0.0646, 0.7621], ["O", 0.3665, 0.1711, 0.67], ["O", 0.6499, 0.4377, 0.8491], ["O", 0.4966, 0.6696, 0.9069], ["Hf", 0.7132, 0.1723, 0.9286], ["O", 0.3435, 0.3271, 0.9123], ["Hf", 0.0179, 0.2122, 0.6909], ["N", 0.4999, 0.156, 0.9003], ["O", 0.674, 0.3663, 0.6699], ["N", 0.8212, 0.6835, 0.6778], ["N", 0.2836, 0.01, 0.7777], ["N", 0.5126, 0.6232, 0.719], ["O", 0.1334, 0.0152, 0.9048], ["O", 0.0014, 0.7494, 0.7346], ["O", 0.6036, 0.0913, 0.835], ["O", 0.052, 0.141, 0.7285], ["Hf", 0.3292, 0.9853, 0.6923], ["O", 0.8733, 0.2182, 0.7559], ["Ga", 0.028, 0.3566, 0.8914], ["Hf", 0.3488, 0.6055, 0.866], ["O", 0.8257, 0.3611, 0.8443], ["Ga", 0.8369, 0.5169, 0.6898], ["Ga", 0.8804, 0.7618, 0.8271], ["O", 0.326, 0.6597, 0.9574], ["Hf", 0.3435, 0.4924, 0.9324], ["N", 0.0825, 0.1243, 0.787], ["Ga", 0.1397, 0.5627, 0.6857], ["Hf", 0.4917, 0.4686, 0.7527], ["Hf", 0.6364, 0.9975, 0.6916], ["Ga", 0.3503, 0.4984, 0.6943], ["O", 0.0091, 0.5251, 0.9578], ["N", 0.832, 0.6518, 0.9551], ["N", 0.8617, 0.3671, 0.9056], ["Hf", 0.4921, 0.3342, 0.8834], ["O", 0.673, 0.4729, 0.9054], ["O", 0.9483, 0.7675, 0.7902], ["N", 0.7034, 0.7157, 0.8392], ["O", 0.832, 0.1643, 0.9585], ["O", 0.3416, 0.8172, 0.9056], ["Hf", 0.1807, 0.3048, 0.8144], ["Ga", 0.5064, 0.3329, 0.6856], ["Hf", 0.9964, 0.8405, 0.9307], ["O", 0.1854, 0.3312, 0.6676], ["O", 0.1486, 0.8638, 0.6711], ["Hf", 0.2242, 0.1637, 0.7528], ["O", 0.3418, 0.5163, 0.823], ["N", 0.9863, 0.5394, 0.668], ["Hf", 0.4677, 0.9786, 0.8733], ["N", 0.0205, 0.6856, 0.8996], ["O", 0.597, 0.9252, 0.7348], ["O", 0.6869, 0.3201, 0.9582], ["O", 0.6543, 0.8337, 0.6704], ["O", 0.0321, 0.1949, 0.9029], ["Ga", 0.1622, 0.8197, 0.7598], ["Hf", 0.6491, 0.2931, 0.8177], ["Hf", 0.6847, 0.8363, 0.8814], ["O", 0.0892, 0.4175, 0.7148], ["O", 0.5031, 0.5091, 0.9599], ["N", 0.8151, 0.9991, 0.8531], ["Ga", 0.1126, 0.7879, 0.864]]}, "definitions": "The barrier for holes is the channel's valence edge less the insulator's, and that for electrons is the insulator's conduction edge less the channel's. By our own rule, the glass's valence edge passes over one filled level for every 20 anions, which in oxides usually puts it 0.2 to 0.7 eV under the highest, and with nitrogen can put it further. Its conduction edge passes over up to as many empty levels that are spread over fewer than ten atoms.", "run_times": ["r²SCAN and HSE06 on the channel's crystal (4 atoms): 11 s on 16 vCPUs (Intel Xeon).", "melt, quench and vibrations of the glass with PET-MAD, 6 runs (107 atoms): 1,888 to 2,049 s each on 4 vCPUs (AMD EPYC).", "r²SCAN relaxation of the glass in the DFT code, 6 runs (107 atoms): 468 to 764 s each on 16 vCPUs (Intel Xeon).", "levels of the glass in the DFT code, once with HSE06 and twice with dielectric-dependent PBE0, 6 runs (107 atoms): 777 to 1,648 s each on 16 vCPUs (Intel Xeon).", "melt and quench of the insulator on the channel with PET-MAD, 10 runs (288 atoms): 1,226 to 1,923 s each on 16 vCPUs (AMD EPYC, Intel Xeon).", "r²SCAN relaxation of the stack in the DFT code, 10 runs (378 atoms): 568 to 1,302 s each on 16 vCPUs (Intel Xeon)."]}